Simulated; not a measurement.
{"formula": "Ba2TeSe2", "space_group": "I4/mmm", "property": "Seebeck coefficient against doping and temperature", "of": {"carriers": "holes"}, "method": {"name": "Boltzmann equation at a constant relaxation time, on r²SCAN's bands with spin–orbit coupling and without rVV10", "program": "The DFT code and BoltzTraP2 26.3.1", "known_error": "In our only tests with gaps over 1 eV in r²SCAN, on three oxides and TiCoSb, whose gaps reach 2.2 eV, it fell short of all 14 measured coefficients, typically by a third. Our checks add no k-points between the lines that a note describes, so a value can occasionally be off by several times what they show, above all where many bands cross near an edge, as in a supercell."}, "notes": ["Each mass is that of one parabolic band with as many holes and the same conductivity or Seebeck coefficient.", "The values without an axis are for grains of all orientations side by side.", "While one sign of carrier conducts, the coefficient depends on how the relaxation time changes with energy, and not on its length. The second set of values has scattering in proportion to the density of states, which in doped crystals missed measurements by more, nearly always falling short, and sometimes had the wrong sign.", "The highest power factor is sought among the dopings of 10¹⁷ to 10²¹ per cm³ that give the coefficient the carriers' own sign, and leave the Fermi level within 0.5 eV of the gap.", "Doping only moves the Fermi level in the static crystal's bands, which is crude at 10²¹ per cm³. Phonon drag and polarons are left out, and whether the crystal can be so doped or so heated isn't calculated.", "The remaining notes are on the crystal's structure and ground state.", "The gap in r²SCAN+rVV10 is typically 20 to 30% too narrow, by our tests."], "values": {"net_doping_per_cm3": [1e+18, 1e+19, 1e+20, 1e+21], "seebeck_coefficient_microvolt_per_K": {"300 K": [543, 353, 209, 73], "600 K": [688, 491, 299, 116], "900 K": [730, 534, 336, 141]}, "seebeck_coefficient_with_scattering_by_density_of_states_microvolt_per_K": {"300 K": [422, 229, 73, 64], "600 K": [568, 371, 194, 93], "900 K": [650, 456, 267, 115]}, "seebeck_coefficient_by_axis_microvolt_per_K": {"a": {"300 K": [563, 374, 231, 77], "600 K": [703, 506, 312, 120], "900 K": [741, 543, 345, 147]}, "c": {"300 K": [516, 324, 173, 63], "600 K": [656, 459, 270, 102], "900 K": [704, 509, 313, 124]}}, "conductivity_over_relaxation_time_1e18_per_ohm_m_s": {"300 K": [0.033, 0.33, 3.2, 31], "600 K": [0.031, 0.31, 3.1, 28], "900 K": [0.028, 0.28, 2.8, 26]}, "conductivity_over_relaxation_time_by_axis_1e18_per_ohm_m_s": {"a": {"300 K": [0.029, 0.29, 3.0, 34], "600 K": [0.032, 0.32, 3.2, 32], "900 K": [0.031, 0.31, 3.1, 29]}, "c": {"300 K": [0.041, 0.41, 3.6, 24], "600 K": [0.029, 0.29, 2.8, 22], "900 K": [0.024, 0.24, 2.3, 19]}}, "undoped_seebeck_coefficient_microvolt_per_K": {"900 K": -245}, "undoped_seebeck_coefficient_with_scattering_by_density_of_states_microvolt_per_K": {"900 K": -544}, "undoped_seebeck_coefficient_by_axis_microvolt_per_K": {"a": {"900 K": null}, "c": {"900 K": -610}}, "undoped_conductivity_over_relaxation_time_1e18_per_ohm_m_s": {"900 K": 0.0015}, "undoped_conductivity_over_relaxation_time_by_axis_1e18_per_ohm_m_s": {"a": {"900 K": 0.00099}, "c": {"900 K": 0.0024}}, "undoped_carriers_of_each_sign_per_cm3": {"900 K": 1.9e+16}, "fermi_level_below_the_valence_band_top_eV": {"300 K": [-0.08, -0.02, 0.06, 0.18], "600 K": [-0.25, -0.13, 0.0, 0.17], "900 K": [-0.44, -0.26, -0.08, 0.14]}, "conductivity_mass_in_electron_masses": {"300 K": [0.86, 0.86, 0.88, 0.92], "600 K": [0.91, 0.91, 0.92, 0.99], "900 K": [0.99, 0.99, 1.0, 1.1]}, "seebeck_mass_in_electron_masses": {"300 K": [1.5, 1.6, 2.2, 2.5], "600 K": [2.3, 2.3, 2.3, 2.2], "900 K": [2.1, 2.1, 2.1, 1.9]}, "highest_power_factor_over_relaxation_time_1e10_W_per_m_K2_s": {"300 K": 23, "600 K": 44, "900 K": 55}, "doping_at_that_power_factor_per_cm3": {"300 K": 4e+20, "600 K": 5e+20, "900 K": 6e+20}, "seebeck_coefficient_at_that_power_factor_microvolt_per_K": {"300 K": 133, "600 K": 165, "900 K": 180}, "gap_of_these_bands_eV": 1.44}, "structure": {"cell": {"a": 4.527, "c": 16.624}, "sites": [["Ba", "4e", 0, 0, 0.3676], ["Te", "2a", 0, 0, 0], ["Se", "4e", 0, 0, 0.1709]], "relaxed_in": "r²SCAN+rVV10", "starting_structure": "a calculated one from the Alexandria database"}, "ground_state": {"method": "r²SCAN+rVV10", "program": "dft", "energy_above_hull_meV_per_atom": 30, "magnetic_order": "none"}, "notes_on_the_results": {"notes": ["The bands have a gap of 1.44 eV, against a gap of 1.54 eV without spin–orbit coupling.", "Within 0.3 eV of their top, the valence bands have maxima at Γ (one valley) and at a point near k = (0.4, 0, 0) (4 valleys, 0.09 eV lower). Here k is in the reciprocal axes of the conventional cell. Valleys with a barrier of under 15 meV between them count as one. Where two bands cross, the interpolation can make the crossing look like a valley.", "The sums count the calculated bands' states within 1.2 eV of the band edges, with BoltzTraP2's limit on the Fermi function's argument (fd._FD_XMAX) set to 60. For the second set, our script finds the mean squared velocity at each energy in bins of 0.005 meV, on up to eight randomly shifted k-meshes.", "BoltzTraP2 interpolated the bands from 769 k-points that symmetry leaves distinct, and misses further points near the edges by about 1 meV. The crystal's lattice planes lie up to 8.3 Å apart, so each k-point near a band edge was put on a line of 12 across the zone, at right angles to those planes. As a check, the sums were repeated with lines of half as many, and with a Fourier series that is smoother from one line to the next, each time with other random shifts. That changes the given tables of Seebeck coefficients and conductivities by 2% or less, with a coefficient's size taken as at least 86 μV/K and at most 500. Any that it changes by over 5%, or doesn't give, is null, as is an axis's coefficient wherever its conductivity is. So is any mass or power factor that rests on one, or itself changes by over 10%, or whose best doping isn't settled.", "The undoped values hang on the gap, and the coefficient above all on the assumption that electrons and holes have the same relaxation time. At 900 K they hold only for a perfect crystal, since a real one's defects can outnumber so few carriers. At 300 and 600 K so few carriers cross the gap that they aren't given."]}, "run_times": {"this_property": ["r²SCAN single point, 2 runs (5 atoms): 6 s (75 k-points) and 6 s (243 k-points) on 4 vCPUs (AMD EPYC).", "r²SCAN single point with band energies, 3 runs (5 atoms, 75 k-points): from 7 s (bands at 16 k-points) to 11 s (bands at 56 k-points) on 4 vCPUs (AMD EPYC), summing to 25 s.", "r²SCAN+SOC single point with band energies, 2 runs (5 atoms, 75 k-points): 17 s (bands at 23 k-points) and 19 s (bands at 30 k-points) on 4 vCPUs (AMD EPYC).", "r²SCAN+SOC single point with band energies, 2 runs (5 atoms, 75 k-points): 15 s (bands at 121 k-points) and 19 s (bands at 139 k-points) on 16 vCPUs (AMD EPYC).", "r²SCAN+SOC single point with band energies, 3 runs (5 atoms, 75 k-points): from 2.6 min to 2.6 min (both of those: bands at 167 k-points) on 4 vCPUs (Intel Xeon), summing to 7.9 min.", "BoltzTraP2, band interpolation and Boltzmann transport, 3 runs (5 atoms, 8 bands): from 16 s to 27 s (both of those: 769 irreducible k-points) on 4 vCPUs (AMD EPYC), summing to 65 s.", "BoltzTraP2, band interpolation and search for valleys (5 atoms, 8 bands, 273 irreducible k-points): 8 s on 4 vCPUs (Intel Xeon).", "Together these used 50 vCPU-minutes."]}}